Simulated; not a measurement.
{"formula": "YAg3Ga", "space_group": "Pmmn", "property": "optical response and colour of a metal", "method": {"name": "r²SCAN", "program": "dft", "known_error": "In our tests on 21 metals, its reflectance near 633 nm missed the measured one by 4 percentage points in the median, but by 19 to 28 in copper, TiN and AuAl₂, and in an earlier test by 38 in VN."}, "notes": ["The spectrum is that of independent particles, without local fields or spin–orbit coupling. The free electrons' damping isn't calculated, but taken as 0.1 eV. The transitions between bands are smeared by 0.1 eV, and their lifetimes, which would smooth peaks and dips, are left out.", "A reflectance is a flat surface's at normal incidence, and the colour is that of its mirror reflection in daylight. They and ε are means over polarisations. The film is free-standing and has that mean ε, and the sunlight is AM1.5G. The sphere is far smaller than the wavelength, and a value for a range is a mean over photon energy. The dip is the lowest clear local minimum from 390 to 750 nm, and its place is only rough.", "r²SCAN puts the filled d bands of Ag too high, so any transitions from them begin too low, in a true metal by some tenths of an eV.", "The lowest plasmon is taken as the first energy at which ε₁ rises through zero with an ε₂ under 2, or under 5 if that zero is sharp. The strongest peak of energy loss can lie far higher. Over 8 eV ε₁ often grazes zero, so the plasmon can be many eV wide, and another zero could have counted. Its energy hasn't been tested against measurement."], "values": {"unscreened_plasma_energy_of_free_electrons_eV": 4.64, "least_unscreened_plasma_energy_over_polarisations_eV": 4.43, "polarisation_of_plasmon_and_onset": "none, as they are those of the mean ε", "lowest_plasmon_eV": 10.83, "interband_onset_eV": null, "reflectance_percent": {"450 nm": 55, "550 nm": 50, "633 nm": 49, "650 nm": 51}, "permittivity_at_633_nm": {"ε1": -1.9, "ε2": 12}, "dip_in_reflectance": {"wavelength_nm": 610, "reflectance_percent": 48}, "interband_ε2": {"0.5 eV": 83, "0.75 eV": 60, "1 eV": 33, "1.25 eV": 19, "1.5 eV": 14, "2 eV": 12, "3 eV": 11, "5 eV": 5.5}, "plasmonic_quality_−ε1/ε2_at_633_nm": 0.16, "colour_CIELAB": {"L*": 76, "a*": 0, "b*": -4, "C*": 4}, "sunlight_absorbed_by_an_opaque_piece_percent": 37, "daylight_through_a_10_nm_film_percent": 31, "width_of_hyperbolic_range_eV": 0.0, "absorption_of_a_small_sphere_in_water_um2_per_um3": {"400 to 700 nm": 19, "700 to 1350 nm": 6.6}, "mean_interband_ε2_from_800_to_2500_nm": 38}, "structure": {"origin_choice": 2, "cell": {"a": 4.772, "b": 6.481, "c": 6.336}, "sites": [["Y", "2a", 0.25, 0.25, 0.2458], ["Ag", "2b", 0.25, 0.75, 0.0525], ["Ag", "4e", 0.25, 0.0445, 0.7313], ["Ga", "2b", 0.25, 0.75, 0.4439]], "relaxed_in": "r²SCAN", "starting_structure": "a calculated one from the Alexandria database"}, "ground_state": {"method": "r²SCAN", "program": "dft", "energy_above_hull_meV_per_atom": 99, "magnetic_order": "none"}, "notes_on_the_results": {"notes": ["The free electrons' plasma energy is 4.64 eV (4.9 along a, 4.6 along b and 4.4 along c). With the transitions between bands, the lowest plasmon lies at 10.83 eV, where the mean ε₁ rises through zero and ε₂, with the free electrons' part, is 1.2.", "Up to 8 eV, the mean ε₂ of the transitions between bands has a local peak of 15 at 2.6 eV. It is already over 1 at 0.3 eV, the lowest energy that is looked at, so no onset is given. A clear window, in which it stays under 1 just above the plasmon, is looked for only where the plasmon lies under 5 eV.", "At 633 nm, by axis, ε is 2.4 + 11i along a, −3.9 + 12i along b and −4.3 + 12i along c. Depending on the polarisation, it reflects 40% along a, 53% along b and 54% along c, a contrast of 14 points.", "The absorption of a small sphere of it in water has no strong, clear peak between 0.5 and 5 eV, but rises to 86 μm² per μm³ by 5 eV. The sphere's plasmon needs ε₁ near −3.5 and a small ε₂.", "From 1.76 eV to 2.71 eV, ε₁ is negative for one polarisation and positive for another. But to count as hyperbolic it has to be larger in size than ε₂ in both, and no such range is 0.05 eV wide. Within that stretch it comes nearest at 2.44 eV, where ε is 5.4 + 15i along a, −5.0 + 13i along b and −4.3 + 13i along c."]}, "run_times": {"this_property": ["r²SCAN single point with independent-particle optics (10 atoms, 300 k-points, 150-point k-mesh for the optics, 150 bands, k·p interpolation between the k-points): 3.1 min on 4 vCPUs (Intel Xeon)."]}}